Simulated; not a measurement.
{"formula": "Cd2GeSiAs4", "space_group": "I-4", "property": "point defect", "of": {"defect": "Ge on Cd's site", "site": ["Cd", "2a", 0, 0, 0]}, "method": {"name": "r²SCAN+rVV10 supercell at one k-point, searched from several starting structures in PBEsol, corrected for its size, and set against HSE06's band edges", "program": "VASP 6.6.1, with our DFT code for the band edges and the permittivity, and pydefect 0.10.1 for the correction", "known_error": "This sort of defect wasn't checked systematically, but donors' levels deeper than 0.1 eV were 0.4 eV from measured ones on average, and anion vacancies' 0.6 eV; formation energies were 0.5 eV off for Schottky and Frenkel pairs, nearly all in halides, and a like calculation of neutral oxygen vacancies was 0.8 eV off."}, "notes": ["Charges from +2 to −4 were calculated, in a supercell of 48 atoms whose images lie 10.9 Å apart. There, at one mean-value k-point, away from Γ, VASP relaxed 25 defect structures with PBEsol, and then, with r²SCAN+rVV10, the best at each charge that the defect held. A relaxation stops, often at its first step in the second functional, once it is predicted to gain under 4 meV more in the first or 8 meV in the second, and that gain is counted. One that runs out of steps may have up to 50 meV left. The size correction (after Kumagai and Oba) uses a static permittivity of 14.9 to 15.0 by axis. Of two sites it is on the one that is lowest at a charge of +2, by 0.06 eV in PBEsol. Its other charges were started only there, and on another site its levels may differ."], "caution": "Some of these results are doubtful; see the notes after them.", "structure": {"cell": {"a": 5.927, "c": 11.061}, "sites": [["Cd", "2a", 0, 0, 0], ["Cd", "2c", 0, 0.5, 0.25], ["Ge", "2b", 0, 0, 0.5], ["Si", "2d", 0, 0.5, 0.75], ["As", "8g", 0.2158, 0.2557, 0.6278]], "relaxed_in": "r²SCAN+rVV10", "starting_structure": "a calculated one from the Open Quantum Materials Database"}, "values": {"host_band_gap_eV": 1.01, "stable_charges": [2, 1, 0], "transition_levels": [{"charges": "+2/+1", "above_valence_band_eV": 0.48, "below_conduction_band_eV": 0.53}, {"charges": "+1/0", "above_valence_band_eV": 0.71, "below_conduction_band_eV": 0.3}], "formation_energy_with_fermi_level_at_valence_band_top_eV": {"+2": 0.23, "+1": 0.71, "0": 1.42, "-1": 3.11}, "formation_energy_with_fermi_level_in_mid_gap_eV": 1.22, "growth_for_these_energies": {"favours_the_defect": "most", "chemical_potentials_from_elements_at_0_K_eV": {"Ge": 0.0, "Cd": -0.31}, "in_equilibrium_with": ["solid CdSiAs₂ from the Materials Project", "solid GeAs from the Materials Project"]}, "opposite_growth": {"chemical_potentials_from_elements_at_0_K_eV": {"Ge": -0.12, "Cd": -0.17}, "in_equilibrium_with": ["solid CdSiAs₂ from the Materials Project", "solid CdAs from the Materials Project"], "adds_to_formation_energy_eV": 0.26}, "unpaired_electrons": {"+2": 0, "+1": 1, "0": 0}, "capture_of_a_carrier": {"charge_before": 2, "captures": "electron", "zero_phonon_line_eV": 0.53, "relaxation_energy_eV": 0.16, "mean_phonon_energy_meV": 23, "huang_rhys_factor": 6.8, "classical_barrier_to_nonradiative_capture_eV": 0.22, "emission_peak_if_radiative_eV": 0.37, "emission_width_at_300_K_eV": 0.22}}, "ground_state": {"method": "r²SCAN+rVV10", "program": "our DFT code", "energy_above_hull_meV_per_atom": 0, "magnetic_order": "none"}, "notes_on_the_results": {"notes": ["Aligned by the mean electrostatic potential, HSE06's valence-band top lies 0.16 eV below r²SCAN+rVV10's, and its conduction-band bottom 0.20 eV above r²SCAN+rVV10's, whose gap is 0.65 eV with the supercell's settings. Unless it is said below, a deep level stays put while those edges move, so its depth changes by that edge's shift.", "At a charge of +2, it has 4 As at 2.52 Å, where Cd had 4 As at 2.63 Å. At a charge of +1, with one unpaired electron and 51% of the atoms' spin on one Ge and two As, it has 4 As at 2.58 Å, where Cd had 4 As at 2.63 Å. At a charge of 0, it has 4 As at 2.56 to 2.63 Å, where Cd had 4 As at 2.63 Å, and lies 0.3 Å off the site.", "At a charge of +2 the defect can capture an electron from the conduction-band bottom, which frees 0.53 eV. The atoms then move, by 3.2 amu^½ Å in mass-weighted distance, and give 0.16 eV to phonons, so the emission peaks at 0.37 eV. Of that relaxation, 0.02 eV is the correction for the cell's size, mostly for the ions' polarisation beyond it. The motion and its forces are only those within the cell. By the forces that set off that motion, the phonons' mean energy is 23 meV, and so the Huang–Rhys factor is 6.8. That makes the band 0.14 eV wide at half its height in the cold, and 0.22 eV at 300 K. The two states' parabolas cross 0.22 eV up, which is the classical barrier to capture without light. Any error in HSE06's gap passes into these energies. Stiff modes rule the phonons' mean energy, so the Huang–Rhys factor is a lower bound. In our tests in GaN, this method's emission peaks were 0.15 to 0.9 eV too low.", "At a charge of −4 at least one starting structure didn't settle, or rearranged the whole cell, and is left out.", "With the Fermi level at the valence-band top, the formation energy is 4.48 eV at a charge of −2, 6.03 eV at −3 and 7.67 eV at −4. By these runs those charges are never stable, and in a larger cell the defect may not keep them.", "At a charge of −1, where it isn't stable, the last carriers may be the band's own, which only so small a cell holds near the defect. The charge +1 is stable by only 0.11 eV, which is within this method's error, so it may not be stable at all. Only the nearest neighbours are listed, so longer bonds may be left out.", "The remaining notes are on the crystal's structure and ground state.", "At its size, the gap in r²SCAN+rVV10 is typically 20 to 40% too narrow, by our tests, and can be under half the real one."]}, "run_times": {"this_property": ["Our DFT code, r²SCAN single point, 2 runs (8 atoms): 8 s (4×4×4 k-mesh) and 16 s (200 k-points) on 4 vCPUs (AMD EPYC).", "Our DFT code, r²SCAN single point with band energies, 3 runs (8 atoms): from 13 s (128 k-points, bands at 3 k-points) to 30 s (128 k-points, bands at 97 k-points) on 4 vCPUs (AMD EPYC), summing to 56 s.", "Our DFT code, HSE06 single point with band energies (8 atoms, 75 k-points, bands at 2 k-points): 71 s on 16 vCPUs (AMD EPYC).", "Our DFT code, r²SCAN DFPT Γ-point phonons, permittivity and Born charges with their ground state (8 atoms, 200 k-points, further k-points of its own for the field's response): 2.4 min on 16 vCPUs (AMD EPYC).", "pydefect, finite-size charge corrections, 29 runs: 2 to 3 s each on 4 vCPUs (AMD EPYC), summing to 61 s.", "Its runs, timed or not, include those on the perfect crystal, and any on an element, but not those behind its hull of competing phases."]}}